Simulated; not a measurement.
{"formula": "Ba2YMn2F11", "space_group": "P3_2", "property": "magnetic ground state among collinear orders", "method": {"name": "r²SCAN+U (U = 1.7 eV on Mn)", "program": "dft", "known_error": "On oxides and halides with a U in our tests, it told rightly whether a magnet has a net moment or is an antiferromagnet in 158 of 184, missed measured ordered moments by 0.3 μB on average, and gave an order to 10 of 11 that really have none. Its competing phases and elements may have used any of our builds. Put on one zero, their energies agreed within 0.13 meV per atom in nine of ten, but about one magnetic run in fifty ended in another state."}, "notes": ["The moments are spins alone, and a site's is that within a sphere whose radius is about 0.4 of its atom's shortest bond.", "A label such as Mn1 counts that element's sites, in the structure's order.", "In our tests on five chlorides and bromides, the gap in r²SCAN with a U was up to 1.5 eV too narrow. We have tested no fluoride, whose gap may be several eV too narrow."], "caution": "Some of these results are doubtful; see the notes after them.", "structure": {"cell": {"a": 7.866, "c": 13.421}, "sites": [["Ba", "3a", 0.0183, 0.1498, 0], ["Ba", "3a", 0.211, 0.4985, 0.5311], ["Y", "3a", 0.566, 0.2212, 0.0924], ["Mn", "3a", 0.0648, 0.7307, 0.098], ["Mn", "3a", 0.3999, 0.0478, 0.5876], ["F", "3a", -0.0069, 0.6486, 0.7296], ["F", "3a", 0.0946, 0.6516, 0.2434], ["F", "3a", 0.1754, 0.3144, 0.1978], ["F", "3a", 0.1179, 0.0547, 0.8163], ["F", "3a", 0.2706, 0.6693, 0.0469], ["F", "3a", 0.2868, 0.0426, 0.0143], ["F", "3a", 0.2791, 0.2199, 0.6231], ["F", "3a", 0.3762, -0.0062, 0.1953], ["F", "3a", 0.5004, 0.1079, 0.4324], ["F", "3a", 0.4941, 0.0761, 0.7389], ["F", "3a", 0.6457, 0.3054, 0.9208]], "relaxed_in": "r²SCAN+U (U = 1.7 eV on Mn)", "starting_structure": "a calculated one from the Materials Project"}, "values": {"magnetic_order": "ferrimagnetic", "kind_of_order_is_decided_in_this_method": true, "net_moment_μB_per_formula_unit": 0.0, "site_moments_μB": {"Mn1": 4.15, "Mn2": -4.17, "F3": -0.04, "F4": 0.03, "F5": 0.03}, "list_of_orders": [{"order": "the ground state's order (spins opposed in all of the Mn1–Mn2 pairs at 3.38 Å, all at 3.75 Å and all at 5.78 Å)", "energy_meV_per_magnetic_atom": -3.6}, {"order": "spins opposed in 1/3 of the Mn1–Mn2 pairs at 3.38 Å, all at 3.75 Å and 1/3 at 5.78 Å", "energy_meV_per_magnetic_atom": -3.6}, {"order": "spins opposed in none of the Mn1–Mn2 pairs at 3.38 Å, all at 3.75 Å and none at 5.78 Å", "energy_meV_per_magnetic_atom": -3.5}, {"order": "spins opposed in all of the Mn1–Mn2 pairs at 3.38 Å, 2/3 at 3.75 Å and 1/3 at 5.78 Å", "energy_meV_per_magnetic_atom": -2.5}, {"order": "parallel spins", "energy_meV_per_magnetic_atom": 0}]}, "ground_state": {"method": "r²SCAN+U", "program": "dft", "energy_above_hull_meV_per_atom": 62}, "notes_on_the_results": {"notes": ["By their coarse meshes of k-points, the list's energies can be several meV off.", "The crystal's relaxation moved far from the starting structure.", "Its opposed Mn moments are equal, as in an antiferromagnet, and it counts as ferrimagnetic only because no symmetry relates their sites. Spins are opposed in all of the Mn1–Mn2 pairs at 3.38 Å and in all at 3.75 Å.", "This is the lowest state found from 19 collinear starts. The list's distances and energies, per Mn, are from rougher runs with fewer k-points, on the structure relaxed from parallel spins. With the full k-points, and relaxed only where that promised a gain, this state lies 3.6 meV per Mn below parallel spins. Relaxing this order promised next to no gain, so its structure is the one to which the parallel start relaxed. The list leaves out further states, from −2.5 up."]}}